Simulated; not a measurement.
{"formula": "Ba3Lu2O7", "space_group": "I4/mmm", "property": "Raman spectrum", "method": {"name": "harmonic modes at Γ, from force constants by displacements in r²SCAN", "program": "The DFT code, with our own scripts for the modes and their symmetries", "known_error": "In our tests on 8 metals, half of 23 measured Raman lines were met within 2.1%, but three were 13 to 15% off."}, "notes": ["Only a few kinds of bond are examined in naming a mode's motion, so it may also stretch others.", "The lines' areas aren't calculated.", "Scattering by magnons is left out.", "The k-points can move a metal's low modes far: in our tests a denser mesh raised one by half in one metal, and made a large imaginary one real in another.", "Wavevectors q are in the reciprocal axes of the conventional cell.", "The remaining notes are on the crystal's structure and ground state.", "r²SCAN can give a metal moments that are too large, or that the real one lacks, and can choose the wrong order."], "caution": "Some of these results are doubtful; see the notes after them.", "values": {"lines_allowed_by_symmetry": 10, "strongest_line_cm-1": null, "strongest_line_percent_of_area": null, "strongest_line_efficiency_1e-9_per_cm_per_sr": null, "total_efficiency_1e-9_per_cm_per_sr": null, "lines": [{"frequency_cm-1": 58, "symmetry": "Eg", "kinetic_energy_and_motion": "Ba 58%, Lu 34%"}, {"frequency_cm-1": 97, "symmetry": "Eg", "kinetic_energy_and_motion": "Lu 37%, Ba 36%, O 26%"}, {"frequency_cm-1": 121, "symmetry": "A1g", "kinetic_energy_and_motion": "Ba 64%, Lu 31%"}, {"frequency_cm-1": 144, "symmetry": "A1g", "kinetic_energy_and_motion": "Lu 63%, Ba 35%"}, {"frequency_cm-1": 181, "symmetry": "Eg", "kinetic_energy_and_motion": "O 84%"}, {"frequency_cm-1": 201, "symmetry": "B1g", "kinetic_energy_and_motion": "O 100%"}, {"frequency_cm-1": 219, "symmetry": "Eg", "kinetic_energy_and_motion": "O 86%"}, {"frequency_cm-1": 270, "symmetry": "A1g", "kinetic_energy_and_motion": "O 94%"}, {"frequency_cm-1": 441, "symmetry": "A1g", "kinetic_energy_and_motion": "O 99%; stretches Lu–O"}, {"frequency_cm-1": 518, "symmetry": "Eg", "kinetic_energy_and_motion": "O 96%; stretches Lu–O"}], "optical_modes_by_where_symmetry_allows_them": {"Raman": "4A1g + B1g + 5Eg", "infrared": "5A2u + 6Eu", "neither Raman nor infrared": "B2u"}}, "structure": {"cell": {"a": 4.283, "c": 21.842}, "sites": [["Ba", "2a", 0, 0, 0], ["Ba", "4e", 0, 0, 0.1843], ["Lu", "4e", 0, 0, 0.4019], ["O", "2b", 0, 0, 0.5], ["O", "4e", 0, 0, 0.3031], ["O", "8g", 0, 0.5, 0.0976]], "relaxed_in": "r²SCAN", "starting_structure": "a calculated one from the Alexandria database"}, "ground_state": {"method": "r²SCAN", "program": "dft", "energy_above_hull_meV_per_atom": 71, "magnetic_order": "ferromagnetic", "kind_of_order_is_decided_in_this_method": false}, "notes_on_the_results": {"notes": ["In r²SCAN the crystal has no gap, so any laser would be in resonance.", "Its harmonic spectrum, by frozen waves, has a mode of 56i cm⁻¹ at q = (1/2, 1/2, 0), so the crystal may distort at 0 K, and all of this is for the undistorted structure. r²SCAN can invent an imaginary mode in a magnetic metal: in our test it gave a stable ferromagnet (hcp Co) a large one, in two programs.", "The remaining notes are on the crystal's structure and ground state.", "The magnetic order is undecided, since the lowest states are too close to rank with confidence.", "Its largest moments lie on anions, and r²SCAN could have missed a gap that needs a distortion, or an order of the orbitals or charges.", "The crystal's carriers and moments are those of holes in its anions' p bands. A functional without exact exchange spreads such holes too far, and so can a hybrid on the same symmetric structure. A real crystal would probably trap them, on single anions or in bonds between two, and not be a magnetic metal."]}, "run_times": {"this_property": ["r²SCAN finite-difference Γ-point phonons with their ground state (12 atoms, 512 k-points, spin-polarised): 26 min on 16 vCPUs (Intel Xeon)."]}}